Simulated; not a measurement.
{"formula": "KF·2H2O", "space_group": "Pmc2_1", "property": "point defect", "of": {"defect": "N on O's site", "site": ["O", "2b", 0.5, 0.2068, 0.6048]}, "method": {"name": "r²SCAN+rVV10 supercell at one k-point, searched from several starting structures in PBEsol, corrected for its size, and set against HSE06's band edges", "program": "VASP 6.6.1, with our DFT code for the band edges and the permittivity, and pydefect 0.10.1 for the correction", "known_error": "Twenty-four acceptors' levels were 0.26 eV from measured ones on average, and mostly too deep; formation energies were 0.5 eV off for Schottky and Frenkel pairs, nearly all in halides, and a like calculation of neutral oxygen vacancies was 0.8 eV off."}, "notes": ["Charges from +3 to −1 were calculated, in a supercell of 64 atoms whose images lie 9.6 Å apart. There, at one mean-value k-point, away from Γ, VASP relaxed 17 defect structures with PBEsol, and then, with r²SCAN+rVV10, the best at each charge that the defect held. A relaxation stops, often at its first step in the second functional, once it is predicted to gain under 4 meV more in the first or 8 meV in the second, and that gain is counted. One that runs out of steps may have up to 50 meV left. The size correction (after Kumagai and Oba) uses a static permittivity of 3.7 to 4.6 by axis. Of two sites it is on the one that is lowest at a charge of −1, by 0.08 eV in PBEsol. Its other charges were started only there, and on another site its levels may differ.", "Only the nearest neighbours are listed, so longer bonds may be left out.", "The remaining notes are on the crystal's structure and ground state.", "The gap in r²SCAN+rVV10 is typically 20 to 30% too narrow, by our tests."], "caution": "Some of these results are doubtful; see the notes after them.", "structure": {"cell": {"a": 4.054, "b": 5.099, "c": 8.654}, "sites": [["K", "2a", 0, 0.1093, 0], ["O", "2a", 0, 0.3009, 0.2903], ["O", "2b", 0.5, 0.2068, 0.6048], ["H", "2b", 0.5, 0.2739, 0.7106], ["H", "2b", 0.5, 0.3621, 0.5386], ["H", "4c", 0.1906, 0.4054, 0.3228], ["F", "2b", 0.5, 0.4028, 0.893]], "relaxed_in": "r²SCAN+rVV10", "starting_structure": "a calculated one from the Materials Project"}, "values": {"stable_charges": null, "transition_levels": null, "formation_energy_with_fermi_level_at_valence_band_top_eV": null, "formation_energy_with_fermi_level_in_mid_gap_eV": null}, "ground_state": {"method": "r²SCAN+rVV10", "program": "our DFT code", "energy_above_hull_meV_per_atom": 0, "magnetic_order": "none"}, "notes_on_the_results": {"notes": ["The band edges are HSE06's, by our DFT code, 7.3 eV apart. Aligned by the mean electrostatic potential, HSE06's valence-band top lies 0.94 eV below r²SCAN+rVV10's, and its conduction-band bottom 0.50 eV above r²SCAN+rVV10's, whose gap is 5.83 eV with the supercell's settings. Unless it is said below, a deep level stays put while those edges move, so its depth changes by that edge's shift.", "The defect's levels aren't settled, since at a charge of +3 the whole cell rearranged. Started from the same rearrangement, the perfect supercell gains nothing that matters in PBEsol, so the rearrangement is the defect's own, and reaches too far for this cell.", "The study goes on without counting those runs of the defect, so none of the numbers below is settled. That leaves no calculated state at a charge of +3, though one there may be stable. It may lie far lower, so any formation energy below may be far too high, and any charge beyond those that were calculated is a guess. As the Fermi level rises through the gap, the defect's charge goes from +1 to 0, then −1. (+1/0) lies 1.77 eV above the valence-band top and 5.50 eV below the conduction-band bottom. (0/−1) lies 4.91 eV above the valence-band top and 2.36 eV below the conduction-band bottom. A missing state could only deepen the acceptor level.", "At a charge of −1, it has 2 H at 1.02 Å, where O had 2 H at 0.98 Å, and lies 0.3 Å off the site. At a charge of 0, with one unpaired electron and 93% of the atoms' spin on one N, it has 2 H at 1.03 Å, where O had 2 H at 0.98 Å. At a charge of +1, it has 2 H at 1.04 Å, where O had 2 H at 0.98 Å, and lies 0.4 Å off the site, and one H atom has moved 1.5 Å off its site.", "Formation energy, not settled: 3.46 eV with the Fermi level in mid-gap (1.69 eV at the valence-band top and 1.09 eV at the conduction-band bottom), under the conditions of growth that favour the defect most, with chemical potentials, counted from the elements at 0 K, of −1.03 eV for N and −1.82 eV for O, in equilibrium with H₂ gas at 1000 K and 1 bar, N₂ gas at 1000 K and 1 bar and solid KF from the Materials Project.", "At a charge of −1 the defect can capture a hole from the valence-band top, which frees 4.91 eV. Its luminescence isn't settled, since its levels aren't, so these numbers are only for information. The atoms then move, by 3.7 amu^½ Å in mass-weighted distance, and give 1.17 eV to phonons, so the emission peaks at 3.74 eV. Of that relaxation, 0.63 eV is the correction for the cell's size, mostly for the ions' polarisation beyond it. The motion and its forces are only those within the cell. By the forces that set off that motion, the phonons' mean energy is 81 meV, and so the Huang–Rhys factor is 14. That makes the band 0.73 eV wide at half its height in the cold, and 0.76 eV at 300 K. The two states' parabolas cross 3.0 eV up, which is the classical barrier to capture without light. Any error in HSE06's gap passes into these energies.", "At a charge of +3 at least one starting structure didn't settle, or rearranged the whole cell, and is left out.", "These further numbers aren't settled. A state at a charge of +3 isn't counted, since the whole cell rearranged. If it is counted, then by r²SCAN+rVV10's own states, at +3, +1, 0 and −1, (+3/+1) lies 1.20 eV above the valence-band top."]}, "run_times": {"this_property": ["Our DFT code, r²SCAN single point, 2 runs (16 atoms): 8 s (48 k-points) and 15 s (210 k-points) on 4 vCPUs (AMD EPYC).", "Our DFT code, r²SCAN single point with band energies (16 atoms, 48 k-points, bands at 85 k-points): 7 s on 16 vCPUs (AMD EPYC).", "Our DFT code, r²SCAN single point with band energies, 2 runs (16 atoms, 48 k-points): 8 s (bands at 8 k-points) and 10 s (bands at 16 k-points) on 4 vCPUs (AMD EPYC).", "Our DFT code, HSE06 single point (16 atoms, 32 k-points): 20 s on 16 vCPUs (Intel Xeon).", "Our DFT code, r²SCAN single point with band energies (16 atoms, 108 k-points, bands at 4 k-points): 14 s on 4 vCPUs (Intel Xeon).", "Our DFT code, r²SCAN DFPT Γ-point phonons, permittivity and Born charges with their ground state (16 atoms, 48 k-points, further k-points of its own for the field's response): 39 s on 4 vCPUs (AMD EPYC 9R45).", "pydefect, finite-size charge corrections, 19 runs: 2 to 6 s each on 4 vCPUs, summing to 47 s.", "Its runs, timed or not, include those on the perfect crystal, and any on an element, but not those behind its hull of competing phases."]}}